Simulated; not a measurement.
{"formula": "Y2CuB2", "space_group": "Cmmm", "property": "electric field gradients and quadrupole couplings", "method": {"name": "r²SCAN", "program": "dft", "known_error": "In our tests on 74 crystals, none a known magnet or with a U, 83 quadrupole couplings lay typically 10% from the measured ones, but small ones can be far off, and in four salts with nearly degenerate d orbitals Fe's Mössbauer splittings were mostly 1.6 to 3 times too large."}, "notes": ["The gradients are for atoms at rest. Vzz is the tensor's principal value of largest size. A coupling is the size of eQVzz/h, for the isotope's tabulated quadrupole moment Q (Stone, IAEA, INDC(NDS)-0833, 2021).", "The gradients are those of the magnetic state, whose order, uneven filling of the orbitals or slight distortion can give a site a gradient or an asymmetry that the structure's symmetry forbids. Where it makes a site's atoms differ, the largest is given. An NQR line leaves out the hyperfine field of that order, which would split it."], "caution": "Some of these results are doubtful; see the notes after them.", "structure": {"cell": {"a": 3.193, "b": 13.922, "c": 3.612}, "sites": [["Y", "4i", 0, 0.1312, 0], ["Cu", "2c", 0.5, 0, 0.5], ["B", "4j", 0, 0.2711, 0.5]], "relaxed_in": "r²SCAN", "starting_structure": "a calculated one from the Open Quantum Materials Database"}, "values": {"sites": {"Y": {"Vzz_1e21_V_per_m2": 6.57, "asymmetry": 0.24}, "Cu": {"Vzz_1e21_V_per_m2": -0.63, "asymmetry": 0.47, "Vzz_axis": "along a (towards a neighbouring Cu)", "isotope": "63Cu", "quadrupole_coupling_size_MHz": 3.35, "highest_NQR_line_MHz": 1.73}, "B": {"Vzz_1e21_V_per_m2": -1.23, "asymmetry": 0.07, "isotope": "11B", "quadrupole_coupling_size_MHz": 1.21, "highest_NQR_line_MHz": 0.604}}}, "ground_state": {"method": "r²SCAN", "program": "dft", "energy_above_hull_meV_per_atom": 87, "magnetic_order": "ferromagnetic", "kind_of_order_is_decided_in_this_method": false}, "notes_on_the_results": {"notes": ["At Cu, a coarser mesh of k-points changes the gradient by 8%.", "By Löwdin's projections, Cu's d orbitals hold 9.72 electrons, and dxy + dx²−y² − (dxz + dyz)/2 − dz² is 0.00, with z along the axis of Vzz. These counts move charge from anions to cations, so they compare only between sites with like neighbours, and to about 0.03 electron. A positive imbalance makes Vzz more positive, but uneven p orbitals, which aren't counted, often outweigh it.", "At Y and B, a coarser mesh of k-points may change the gradient by up to a quarter, or by 0.04 × 10²¹ V/m² where it is small.", "The remaining notes are on the crystal's structure and ground state.", "The magnetic order is undecided, since the lowest states are too close to rank with confidence. DFT often gives a metal weak moments that the real one lacks, so this one's may not be real."]}, "run_times": {"this_property": ["r²SCAN single point with electric field gradients, 2 runs (5 atoms, spin-polarised): 34 s (2,400 k-points) and 61 s (5,120 k-points) on 16 vCPUs.", "r²SCAN single point (5 atoms, 1,188 k-points, spin-polarised): 46 s on 4 vCPUs (AMD EPYC).", "Together these used 28 vCPU-minutes."]}}